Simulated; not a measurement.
{"formula": "Ba3Ge2B6O16", "space_group": "P-1", "property": "spin–orbit splittings at the band edges", "method": {"name": "r²SCAN with spin–orbit coupling", "program": "dft", "known_error": "In our tests on 11 semiconductors with no atom heavier than tellurium, r²SCAN's split-off energies were typically 5% under the measured ones (in Carrier and Wei, arXiv:cond-mat/0403409), while its gaps are usually too narrow, and its spin splittings have had only one test against measurement (Sakano et al., arXiv:1205.3005)."}, "notes": ["The bands, and so the gap, were made self-consistent with spin–orbit coupling, with no atom moved.", "The crystal has an inversion, which with time reversal keeps every level twofold, so no band's spins are split.", "Coordinates of k are in the reciprocal axes of the conventional cell.", "The remaining notes are on the crystal's structure and ground state.", "The gap in r²SCAN is typically 20 to 30% too narrow, by our tests."], "values": {"r²SCAN_gap_without_the_coupling_eV": 5.08, "r²SCAN_gap_with_the_coupling_eV": 5.08, "valence_top_at": "zone-boundary point k = (0, 0, 0.5)", "conduction_bottom_at": "Γ", "valence_spin_splitting_meV": 0, "valence_spin_splitting_coefficient_α_eV_Å": 0, "conduction_spin_splitting_meV": 0, "conduction_spin_splitting_coefficient_α_eV_Å": 0}, "structure": {"cell": {"a": 5.106, "b": 7.651, "c": 8.637, "alpha": 77.39, "beta": 77.34, "gamma": 88.25}, "sites": [["Ba", "1a", 0, 0, 0], ["Ba", "2i", 0.1184, 0.5788, 0.7408], ["Ge", "2i", 0.2714, 0.1697, 0.558], ["B", "2i", 0.3086, 0.756, 0.2949], ["B", "2i", 0.4605, 0.3044, 0.9729], ["B", "2i", 0.4701, 0.0918, 0.2463], ["O", "2i", 0.0169, 0.7177, 0.3713], ["O", "2i", 0.1945, 0.3222, 0.9956], ["O", "2i", 0.2676, 0.1766, 0.3556], ["O", "2i", 0.29, 0.9556, 0.6784], ["O", "2i", 0.3662, 0.9393, 0.2035], ["O", "2i", 0.3707, 0.6334, 0.1806], ["O", "2i", 0.4128, 0.775, 0.9028], ["O", "2i", 0.4591, 0.7033, 0.4265]], "relaxed_in": "r²SCAN", "starting_structure": "a measured one from the Crystallography Open Database"}, "ground_state": {"method": "r²SCAN", "program": "dft", "energy_above_hull_meV_per_atom": 0, "magnetic_order": "none"}, "notes_on_the_results": {"notes": ["Without the coupling, neither edge is a threefold level that lies clear of the other bands, so no split-off energy is given."]}, "run_times": {"this_property": ["r²SCAN+SOC single point with band energies (27 atoms, 36 k-points, with a search for the band edges): 18 min on 16 vCPUs (Intel Xeon)."]}}